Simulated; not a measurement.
{"formula": "TiMnCo2Ir2Ga2", "space_group": "P-4m2", "property": "optical response and colour of a metal", "method": {"name": "r²SCAN", "program": "dft", "known_error": "In our tests on 21 metals, its reflectance near 633 nm missed the measured one by 4 percentage points in the median, but by 19 to 28 in copper, TiN and AuAl₂, and in an earlier test by 38 in VN."}, "notes": ["The spectrum is that of independent particles, without local fields or spin–orbit coupling. The free electrons' damping isn't calculated, but taken as 0.1 eV. The transitions between bands are smeared by 0.1 eV, and their lifetimes, which would smooth peaks and dips, are left out.", "A reflectance is a flat surface's at normal incidence, and the colour is that of its mirror reflection in daylight. They and ε are means over polarisations. The film is free-standing and has that mean ε, and the sunlight is AM1.5G. The sphere is far smaller than the wavelength, and a value for a range is a mean over photon energy.", "These are the figures of the magnetic order that is given, and can change much with that order. The plasma energy and colour can be far off if the moments are false.", "The lowest plasmon is taken as the first energy at which ε₁ rises through zero with an ε₂ under 2, or under 5 if that zero is sharp. The strongest peak of energy loss can lie far higher. Over 8 eV ε₁ often grazes zero, so the plasmon can be many eV wide, and another zero could have counted. Its energy hasn't been tested against measurement.", "The remaining notes are on the crystal's structure and ground state.", "r²SCAN can give a metal moments that are too large, or that the real one lacks, and can choose the wrong order."], "structure": {"cell": {"a": 4.169, "c": 6.062}, "sites": [["Ti", "1a", 0, 0, 0], ["Mn", "1c", 0.5, 0.5, 0.5], ["Co", "2g", 0, 0.5, 0.2542], ["Ir", "2g", 0, 0.5, 0.7493], ["Ga", "1b", 0.5, 0.5, 0], ["Ga", "1d", 0, 0, 0.5]], "relaxed_in": "r²SCAN", "starting_structure": "a calculated one from the Open Quantum Materials Database"}, "values": {"unscreened_plasma_energy_of_free_electrons_eV": 2.59, "least_unscreened_plasma_energy_over_polarisations_eV": 2.06, "polarisation_of_plasmon_and_onset": "across c", "lowest_plasmon_eV": 19.33, "interband_onset_eV": null, "reflectance_percent": {"450 nm": 54, "550 nm": 52, "633 nm": 50, "650 nm": 50}, "permittivity_at_633_nm": {"ε1": 17, "ε2": 21}, "interband_ε2": {"0.5 eV": 16, "0.75 eV": 16, "1 eV": 18, "1.25 eV": 20, "1.5 eV": 21, "2 eV": 21, "3 eV": 25, "5 eV": 11}, "colour_CIELAB": {"L*": 77, "a*": -1, "b*": -2, "C*": 2}, "sunlight_absorbed_by_an_opaque_piece_percent": 49, "daylight_through_a_10_nm_film_percent": 17, "width_of_hyperbolic_range_eV": 0.0, "absorption_of_a_small_sphere_in_water_um2_per_um3": {"400 to 700 nm": 7.6, "700 to 1350 nm": 3.2}, "mean_interband_ε2_from_800_to_2500_nm": 18}, "ground_state": {"method": "r²SCAN", "program": "dft", "energy_above_hull_meV_per_atom": 0, "magnetic_order": "ferromagnetic"}, "notes_on_the_results": {"notes": ["The free electrons' plasma energy is 2.59 eV (2.8 across c and 2.1 along c). The plasmon is given for light polarised across c, where the crystal conducts best. That polarisation's ε₁ first rises through zero at 0.53 eV, but with an ε₂ of 25 that is too damped to count as a plasmon. The lowest zero that is sharp, or has little loss, is the plasmon at 19.33 eV.", "Up to 8 eV, the mean ε₂ of the transitions between bands has a local peak of 26 at 2.6 eV. For light polarised across c, the ε₂ of the transitions between bands is already over 1 at 0.3 eV, the lowest energy that is looked at, so no onset is given. A clear window, in which it stays under 1 just above the plasmon, is looked for only where the plasmon lies under 5 eV.", "At 633 nm, depending on the polarisation, it reflects 48% across c and 53% along c, a contrast of 4 points by the unrounded values.", "The absorption of a small sphere of it in water has no strong, clear peak between 0.5 and 5 eV, but rises to 48 μm² per μm³ by 5 eV. The sphere's plasmon needs ε₁ near −3.5 and a small ε₂.", "From 3.16 eV to 3.34 eV, ε₁ is negative for one polarisation and positive for another, and that is the widest of several such stretches. But to count as hyperbolic it has to be larger in size than ε₂ in both, and no such range is 0.05 eV wide. Within that stretch it comes nearest at 3.30 eV, where ε is 1.2 + 25i across c and −1.1 + 23i along c."]}, "run_times": {"this_property": ["r²SCAN single point with independent-particle optics (8 atoms, 810 k-points, 405-point k-mesh for the optics, 131 bands, k·p interpolation between the k-points, spin-polarised): 2.4 min on 4 vCPUs (AMD EPYC)."]}}